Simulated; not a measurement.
{"material": "amorphous SiO₂/largely crystalline HfO₂ with an oxide layer of 50% Al and 50% Sc", "family": "dipole layers between amorphous silica and largely crystalline hafnia", "design": {"dopant": "Sc", "codopant": "Al", "share": 50}, "added_cations_1e14_per_cm2": {"Al": 3.63, "Sc": 3.63}, "method": "Learned potentials made this structure. NEP89 quenched the two films, and PET-MAD relaxed them, and then, with every mass set to 25 u, melted the middle of the stack at 5000 K, held it at 3200 K for 4.5 ps, cooled it to 1400 K in 9 ps and then to 100 K, and relaxed it. r²SCAN at 500 eV (PAW, Γ point, dipole correction) then relaxed it for up to 12 steps, towards 0.12 eV/Å. Atoms tagged 0 stayed where the potentials put them, and those tagged 2 moved as one body. The undoped stacks' and crystalline oxides' values were calculated beforehand in the DFT code, with the same PAW files. A threshold shift is the vacuum step of a blank, which is the same stack with a layer of HfO₂, less this stack's.", "check_against_measurements": "This method missed its check: for six elements, differences between mean shifts were 0.32 V off, where 0.25 was allowed and predicting no change gives 0.44. That supports a large change's direction, and not its size. The other quantities are unchecked. Measured with Al alone, in other stacks: +40 mV for each 10¹⁴/cm² (Suarez-Segovia et al., IEEE Electron Device Letters), and +0.12 V for 0.56 nm of its oxide (Zheng et al., IEEE Transactions on Electron Devices, 2022). Measured with Sc alone, in other stacks: −0.05 V for a whole film of its oxide, with fixed charge taken out (Adachi et al., ECS Transactions 11(4), 157, 2007).", "limits": "There is no silicon channel, gate metal or fixed charge, and the layer was put at the interface by hand. The potentials have no explicit long-range electrostatics. PET-MAD's energies favour large dipoles more than r²SCAN's do, so it probably exaggerates differences between layers. The slab's free faces can set its gap. The melt's height is fixed by an assumed volume for each oxide, which the added thickness mostly repeats.", "note": "This is one small glass. Its step scatters from glass to glass by 0.6 to 1.2 V, depending on the layer, so only the mean of many is a prediction. A state's shares are as the DFT code divides it among the atoms, and another division would give other shares.", "zero_of_the_shifts": "The blank only adds HfO₂ to HfO₂, which should shift nothing, yet its vacuum step lies 0.26 ± 0.05 V from that of the stack with no layer, for an unknown cause. So the zero of these shifts is unsure by about that much, and those from the blank were mostly more negative than the measured ones. This layer's mean shift is negative from the blank and positive from the stack with no layer, so the calculation doesn't show which way it moves a threshold.", "threshold_shift_of_all_cells_V": {"mean": -0.108, "standard_error": 0.071, "cells": 127, "mean_from_the_stack_with_no_layer": 0.156}, "r2SCAN": {"vacuum_step_hafnia_less_silica_eV": 0.022, "slab_gap_eV": 3.559, "highest_filled_state_shares": {"O": 0.95, "Si": 0.0, "Hf": 0.03, "Sc": 0.01, "Al": 0.01}, "lowest_empty_state_shares": {"O": 0.26, "Si": 0.03, "Hf": 0.0, "Sc": 0.7, "Al": 0.0}, "threshold_shift_V": -1.542, "largest_force_left_eV_per_angstrom": 0.66, "dopants": {"Al": {"effective_coordination_number": 4.25, "oxygen_bond_angstrom": 1.794, "share_of_its_oxygens_on_Si": 0.36, "share_of_its_oxygens_on_Hf": 0.5}, "Sc": {"effective_coordination_number": 3.69, "oxygen_bond_angstrom": 1.997, "share_of_its_oxygens_on_Si": 0.27, "share_of_its_oxygens_on_Hf": 0.67}}, "Si_O_Si_bridges": 45, "oxygens_on_one_Si": 7, "O_O_bonds": 0}, "structure_from_the_learned_potentials": {"cell_angstrom": [10.5, 10.5, 29.0], "elements": "O Si O Si O O O Si O O Si Si O O Si Si O Si O Si O O O O O O Si O O Si Si O Si O O O O O O O O O Si O Si Si Si Si O O O O O O O O Si Si O O O O Si Si O O Si O O O O Si O O Hf O Hf O O O O O O O Hf Hf O Hf O O O O O O O O O O O Hf O Hf O O O Hf Hf O Hf O Hf O O O O Hf O O O O O Hf Hf Hf O Hf O Hf O O O O O Hf Hf O Hf Hf Hf O Hf O Hf O O O Sc O O Al Al O O O Sc O O O O Sc Al Sc Al O", "tags": "10011010111001110001011000111001110010000001100101111000100010110011111012112111111111122212211122222221211122212221212122211111222121122221112211111111111111111111", "positions_angstrom": [[6.578, 0.881, 12.78], [8.084, 5.656, 6.768], [2.458, 1.23, 7.965], [2.63, 0.502, 13.268], [4.0, 6.019, 10.079], [4.621, 7.228, 5.674], [2.514, 3.024, 10.034], [8.967, 0.831, 7.353], [3.83, 7.212, 12.445], [5.201, 8.47, 10.638], [3.046, 3.204, 11.551], [7.81, 8.662, 6.97], [7.625, 8.585, 8.603], [8.28, 6.774, 10.773], [3.068, 6.251, 11.381], [6.472, 9.102, 9.769], [8.011, 5.58, 8.397], [2.859, 3.557, 5.936], [8.404, 7.239, 6.442], [8.808, 10.128, 15.165], [5.014, 1.647, 7.411], [9.991, 4.287, 14.348], [7.381, 3.274, 12.009], [6.356, 9.006, 6.338], [0.539, 3.223, 8.133], [4.599, 8.04, 8.137], [6.065, 3.357, 10.981], [9.138, 4.572, 10.602], [7.885, 5.673, 13.019], [5.016, 5.669, 6.088], [3.93, 6.607, 8.563], [7.388, 9.562, 11.063], [1.241, 7.381, 9.366], [2.542, 4.775, 12.013], [9.648, 1.973, 6.404], [4.716, 5.544, 7.666], [0.73, 0.978, 10.671], [10.43, 6.488, 9.121], [6.643, 5.344, 6.004], [5.637, 10.237, 8.927], [2.336, 6.854, 8.321], [2.965, 3.714, 7.547], [6.07, 1.26, 8.558], [6.44, 4.908, 10.646], [4.576, 8.638, 12.157], [10.417, 3.417, 6.614], [4.815, 8.59, 6.608], [10.468, 0.509, 12.076], [9.85, 0.458, 8.647], [9.933, 9.603, 11.214], [8.382, 9.401, 13.575], [2.612, 2.013, 12.537], [1.774, 7.086, 10.867], [3.967, 4.629, 5.341], [7.546, 1.38, 7.911], [0.984, 8.976, 9.213], [7.032, 9.88, 12.65], [3.644, 0.997, 6.823], [3.87, 9.921, 6.392], [9.304, 4.615, 6.384], [4.643, 3.29, 11.697], [1.226, 3.705, 5.632], [9.026, 5.879, 9.612], [7.83, 4.999, 11.545], [8.76, 9.914, 6.565], [3.258, 1.998, 5.576], [0.148, 10.217, 9.804], [5.901, 8.793, 13.112], [6.056, 2.275, 9.804], [10.244, 0.282, 15.42], [1.11, 10.454, 13.039], [2.073, 2.758, 8.499], [10.489, 5.121, 17.648], [3.282, 9.053, 21.838], [8.561, 4.555, 17.531], [8.493, 7.751, 20.059], [1.53, 7.939, 22.123], [1.523, 7.773, 19.967], [10.228, 7.719, 18.108], [4.852, 5.137, 19.628], [8.454, 8.887, 16.143], [8.644, 2.72, 17.039], [6.574, 4.709, 18.047], [3.353, 8.066, 18.22], [3.339, 1.426, 19.433], [3.266, 6.387, 19.497], [8.489, 0.036, 19.84], [10.28, 0.026, 23.226], [8.529, 4.124, 23.652], [5.028, 4.123, 23.659], [2.796, 0.63, 14.842], [8.532, 1.318, 23.601], [1.532, 9.378, 23.65], [6.991, 7.49, 18.015], [8.607, 5.297, 19.458], [1.519, 2.062, 20.118], [10.279, 9.053, 21.837], [8.529, 9.375, 23.652], [5.03, 6.566, 23.602], [3.281, 5.273, 23.228], [10.277, 1.276, 21.641], [3.282, 0.022, 23.229], [1.527, 6.567, 23.595], [8.455, 2.514, 19.911], [1.526, 1.319, 23.598], [10.109, 1.443, 19.484], [10.407, 6.284, 19.505], [6.103, 2.178, 17.608], [6.78, 0.024, 23.228], [3.282, 3.804, 21.837], [8.528, 2.688, 22.126], [10.37, 10.264, 18.29], [6.776, 3.804, 21.838], [3.282, 1.276, 21.646], [5.03, 9.374, 23.655], [1.724, 4.026, 17.559], [6.775, 6.527, 21.646], [4.858, 0.022, 19.477], [6.778, 9.055, 21.836], [6.883, 10.077, 17.999], [10.28, 6.526, 21.642], [8.529, 7.939, 22.126], [6.778, 5.272, 23.23], [1.425, 8.924, 18.139], [5.162, 7.655, 19.974], [8.615, 9.036, 18.494], [5.089, 7.888, 16.116], [1.38, 1.189, 16.253], [1.533, 4.125, 23.652], [3.281, 6.527, 21.644], [5.033, 1.317, 23.604], [5.178, 2.499, 19.998], [8.531, 6.564, 23.596], [3.186, 7.178, 16.156], [6.7, 6.183, 19.576], [10.281, 3.802, 21.837], [5.03, 7.936, 22.127], [1.532, 2.688, 22.124], [10.281, 5.273, 23.225], [1.631, 5.158, 19.594], [6.731, 1.078, 19.416], [1.823, 3.07, 15.822], [5.029, 2.686, 22.129], [6.778, 1.278, 21.644], [7.969, 5.678, 15.871], [7.354, 3.197, 14.661], [9.206, 7.782, 12.315], [0.072, 6.856, 13.039], [0.579, 2.317, 17.864], [7.774, 2.033, 13.343], [7.242, 2.156, 16.215], [3.628, 9.933, 12.462], [7.67, 0.785, 15.165], [2.441, 0.311, 17.914], [6.996, 7.45, 16.055], [9.327, 1.396, 12.719], [3.486, 3.062, 18.228], [2.454, 6.018, 14.8], [1.726, 8.498, 16.268], [5.236, 8.887, 18.34], [5.206, 3.632, 18.552], [1.019, 5.279, 13.766], [8.341, 4.7, 14.455], [3.061, 5.666, 17.482]]}, "structure_after_r2SCAN": {"cell_angstrom": [10.5, 10.5, 29.0], "elements": "O Si O Si O O O Si O O Si Si O O Si Si O Si O Si O O O O O O Si O O Si Si O Si O O O O O O O O O Si O Si Si Si Si O O O O O O O O Si Si O O O O Si Si O O Si O O O O Si O O Hf O Hf O O O O O O O Hf Hf O Hf O O O O O O O O O O O Hf O Hf O O O Hf Hf O Hf O Hf O O O O Hf O O O O O Hf Hf Hf O Hf O Hf O O O O O Hf Hf O Hf Hf Hf O Hf O Hf O O O Sc O O Al Al O O O Sc O O O O Sc Al Sc Al O", "tags": "10011010111001110001011000111001110010000001100101111000100010110011111012112111111111122212211122222221211122212221212122211111222121122221112211111111111111111111", "positions_angstrom": [[6.713, 0.834, 12.706], [8.084, 5.656, 6.768], [2.458, 1.23, 7.965], [2.706, 0.524, 13.231], [3.991, 6.044, 10.091], [4.621, 7.228, 5.674], [2.538, 3.068, 10.016], [8.967, 0.831, 7.353], [3.834, 7.263, 12.452], [5.234, 8.453, 10.609], [3.103, 3.22, 11.525], [7.81, 8.662, 6.97], [7.625, 8.585, 8.603], [8.388, 6.713, 10.846], [3.064, 6.275, 11.406], [6.493, 9.108, 9.754], [8.011, 5.58, 8.397], [2.859, 3.557, 5.936], [8.404, 7.239, 6.442], [9.008, 10.104, 14.985], [5.014, 1.647, 7.411], [10.077, 3.88, 13.977], [7.455, 3.244, 11.988], [6.356, 9.006, 6.338], [0.539, 3.223, 8.133], [4.599, 8.04, 8.137], [6.128, 3.359, 10.989], [9.168, 4.505, 10.547], [8.084, 5.62, 13.066], [5.016, 5.669, 6.088], [3.93, 6.607, 8.563], [7.454, 9.581, 10.968], [1.239, 7.384, 9.368], [2.629, 4.78, 12.044], [9.648, 1.973, 6.404], [4.716, 5.544, 7.666], [0.789, 0.952, 10.626], [10.43, 6.488, 9.121], [6.643, 5.344, 6.004], [5.637, 10.237, 8.927], [2.336, 6.854, 8.321], [2.965, 3.714, 7.547], [6.07, 1.26, 8.558], [6.493, 4.93, 10.726], [4.664, 8.655, 12.142], [10.417, 3.417, 6.614], [4.815, 8.59, 6.608], [10.571, 0.444, 12.044], [9.85, 0.458, 8.647], [10.003, 9.557, 11.203], [8.538, 9.318, 13.463], [2.62, 2.023, 12.475], [1.747, 7.072, 10.878], [3.967, 4.629, 5.341], [7.546, 1.38, 7.911], [0.984, 8.976, 9.213], [7.172, 9.83, 12.57], [3.644, 0.997, 6.823], [3.87, 9.921, 6.392], [9.304, 4.615, 6.384], [4.694, 3.267, 11.683], [1.226, 3.705, 5.632], [9.044, 5.842, 9.616], [7.927, 4.968, 11.578], [8.76, 9.914, 6.565], [3.258, 1.998, 5.576], [0.144, 10.204, 9.795], [6.022, 8.765, 13.028], [6.078, 2.31, 9.776], [10.422, 0.328, 15.186], [1.252, 10.354, 12.938], [2.073, 2.758, 8.499], [10.896, 5.308, 17.448], [3.816, 9.275, 21.613], [9.182, 4.232, 17.724], [9.059, 7.993, 19.806], [2.064, 8.16, 21.898], [2.087, 8.035, 19.706], [10.773, 7.98, 17.86], [5.359, 5.336, 19.399], [8.811, 8.845, 15.972], [9.019, 2.49, 16.828], [7.194, 4.706, 18.021], [3.93, 8.244, 17.887], [3.81, 1.642, 19.174], [3.783, 6.613, 19.296], [9.017, 0.273, 19.558], [10.814, 0.247, 23.001], [9.063, 4.345, 23.427], [5.562, 4.344, 23.435], [2.84, 0.778, 14.792], [9.066, 1.539, 23.376], [2.066, 9.599, 23.425], [7.402, 7.647, 17.865], [9.151, 5.5, 19.394], [2.044, 2.223, 19.896], [10.813, 9.275, 21.612], [9.063, 9.597, 23.427], [5.564, 6.788, 23.378], [3.815, 5.495, 23.003], [10.811, 1.498, 21.416], [3.816, 0.244, 23.004], [2.061, 6.789, 23.37], [9.055, 2.825, 19.553], [2.06, 1.54, 23.374], [10.652, 1.592, 19.276], [10.896, 6.531, 19.261], [6.421, 2.295, 17.452], [7.314, 0.245, 23.003], [3.816, 4.025, 21.612], [9.062, 2.909, 21.901], [10.875, 10.542, 17.864], [7.31, 4.026, 21.614], [3.816, 1.498, 21.421], [5.564, 9.596, 23.43], [2.205, 4.374, 17.181], [7.309, 6.749, 21.421], [5.353, 0.211, 19.299], [7.312, 9.276, 21.611], [7.36, 10.264, 17.788], [10.814, 6.747, 21.417], [9.063, 8.16, 21.901], [7.312, 5.494, 23.005], [1.994, 9.125, 17.832], [5.651, 7.841, 19.795], [9.121, 9.227, 18.218], [5.62, 7.484, 15.615], [1.406, 1.361, 16.153], [2.067, 4.347, 23.427], [3.815, 6.748, 21.42], [5.567, 1.539, 23.38], [5.654, 2.7, 19.785], [9.065, 6.786, 23.371], [3.674, 7.188, 15.914], [7.233, 6.308, 19.393], [10.815, 4.023, 21.612], [5.564, 8.158, 21.902], [2.066, 2.909, 21.9], [10.815, 5.495, 23.0], [2.117, 5.412, 19.314], [7.182, 1.252, 19.195], [1.834, 3.258, 15.496], [5.563, 2.908, 21.904], [7.312, 1.5, 21.42], [8.513, 5.462, 15.907], [7.467, 3.141, 14.597], [9.49, 7.505, 12.472], [0.289, 6.55, 13.259], [0.928, 2.721, 17.755], [7.904, 1.978, 13.287], [7.523, 2.107, 16.085], [3.766, 9.983, 12.47], [7.836, 0.718, 15.018], [2.835, 0.554, 17.705], [7.511, 7.198, 15.957], [9.434, 1.337, 12.656], [3.908, 3.286, 17.959], [2.55, 5.749, 15.107], [2.291, 8.61, 15.991], [5.748, 9.075, 18.233], [5.645, 3.821, 18.359], [1.244, 4.818, 13.968], [8.59, 4.533, 14.444], [3.692, 5.827, 17.363]]}, "run_times": ["melt and quench of 2 cells with the learned potential PET-MAD, 64 runs (164 atoms): 2,060 to 5,225 s each on 4 vCPUs (AMD EPYC, Intel Xeon).", "r²SCAN relaxation, 128 runs (164 atoms): 98 to 963 s each on 16 vCPUs (AMD EPYC, Intel Xeon).", "HSE06 single point, 4 runs (164 atoms): 377 to 1,376 s each on 16 vCPUs (AMD EPYC, Intel Xeon)."]}